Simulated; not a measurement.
{"material": "amorphous Pr₀.₆Mg₀.₄O₁.₃ on GaN", "family": "amorphous insulators on GaN and silicon carbide", "design": {"channel": "GaN", "host": "Pr", "guest": "Mg", "share": 0.4, "nitrogen": 0}, "what": "one cell of amorphous Pr₀.₆Mg₀.₄O₁.₃", "formula": "Mg17Pr26O56", "method": "Quenched from the melt with the learned potential PET-MAD, which also gave the vibrations, and relaxed with its cell in r²SCAN (our DFT code). The gap with vibrations is from one snapshot, so its difference from the gap at rest is noisy. A gap is at Γ. It passes over one filled level for every 20 anions, and up to as many empty ones that are spread over fewer than ten atoms. The optical permittivity is from r²SCAN in VASP.", "check_against_measurements": {"summary": "Barriers for holes were compared with 18 photoemission values from three groups, mostly of simple oxides on GaN. A change of insulator within one group's values was 0.63 eV off, against 1.03 eV for predicting no change, but among the metal oxides alone it was hardly better than predicting no change. Barriers for electrons failed the same check (1.6 eV off, no better than no change), and oxynitrides, the interface's own dipole and the other properties are unchecked.", "properties": {"barrier for holes": {"bar": "missed, with an error in a change of 0.63 eV, where 0.5 was allowed and predicting no change gives 1.03", "least_change_taken_as_resolved": "0.65 eV"}}, "failed": {"barrier for electrons": "an error in a change of 1.63 eV, against a bar of 0.50 and 1.60 for predicting no change"}}, "known_limit": "Against 12 measured cases on GaN and SiC, ten of this method's conduction edges were within about 0.8 eV, as often high as low. MgO's was about 3 eV too low, and that of an oxide of Al and Ti 1.5 eV too high. So a change in the barrier for electrons between insulators was no better than predicting none. Where our DFT code holds a lanthanide's 4f shell in the core, it uses pslibrary's PAW files with an added f projector. That projector was set by agreement with VASP, so a repeat in VASP isn't wholly independent.", "caveats": ["The learned potential treated Pr as La. DFT has Pr with its 4f shell in the core, so the edges leave out any 4f levels.", "By our own rule, a cell is partly crystallised if its cations' strongest Bragg peak is over half a perfect crystal's. Glassy ones have 0.15 to 0.4 of it, and some lie between.", "The hybrid's gaps of these glasses can miss those of real films by about 2 eV either way. Silica's is 9.9 eV against a measured 8.9 (Afanas'ev and Stesmans, 2000), and MgO's barriers on GaN are 2.3 eV for holes and 0.1 for electrons, against a measured 1.2 and 2.8 (Supardan and colleagues, 2019)."], "quench_ps": 13.8, "partly_crystallised": false, "density_g_cm3": 5.37, "optical_permittivity_zz": 3.775, "gap_ev": {"r2scan": 3.444, "hse06": 4.376, "dielectric_dependent_pbe0": 5.235, "dielectric_dependent_pbe0_with_vibrations": 4.851}, "cations": {"Mg": {"anions_around": 4.588, "median_bond_angstrom": 2.007}, "Pr": {"anions_around": 6.308, "median_bond_angstrom": 2.428}}, "largest_force_left_ev_angstrom": 0.044, "structure_from_learned_potential": {"lattice_angstrom": [[11.621, 0.0, 0.0], [0.0, 11.621, 0.0], [0.0, 0.0, 11.621]], "sites_fractional": [["Mg", 0.549, 0.0505, 0.4739], ["Mg", 0.6963, 0.4616, 0.5534], ["Mg", 0.8653, 0.4295, 0.8349], ["Pr", 0.1419, 0.3054, 0.3682], ["Pr", 0.4698, 0.4113, 0.0335], ["O", 0.74, 0.6047, 0.4636], ["O", 0.5704, 0.2985, 0.8556], ["Mg", 0.1937, 0.5535, 0.5209], ["O", 0.3063, 0.4552, 0.6233], ["O", 0.4857, 0.1772, 0.0485], ["O", 0.5014, 0.5737, 0.8696], ["O", 0.9022, 0.1194, 0.6571], ["O", 0.2203, 0.4963, 0.3598], ["Mg", 0.7059, 0.9384, 0.9591], ["O", 0.5602, 0.3944, 0.3961], ["O", 0.6252, 0.3415, 0.1721], ["O", 0.8752, 0.9751, 0.926], ["O", 0.1052, 0.9681, 0.7784], ["Pr", 0.6444, 0.5394, 0.2809], ["O", 0.8559, 0.5291, 0.153], ["Pr", 0.9576, 0.9361, 0.6418], ["O", 0.733, 0.5055, 0.8964], ["Mg", 0.2542, 0.4633, 0.1969], ["O", 0.5707, 0.7593, 0.6737], ["Pr", 0.6027, 0.7854, 0.4685], ["O", 0.5593, 0.4759, 0.6458], ["Pr", 0.918, 0.0529, 0.1608], ["Pr", 0.9249, 0.638, 0.5685], ["O", 0.1602, 0.15, 0.2619], ["O", 0.3175, 0.3195, 0.9198], ["Pr", 0.2932, 0.0418, 0.3655], ["O", 0.3207, 0.8419, 0.7113], ["O", 0.3342, 0.006, 0.1411], ["Pr", 0.7161, 0.6711, 0.775], ["O", 0.8336, 0.2643, 0.837], ["Pr", 0.3142, 0.683, 0.3162], ["Pr", 0.7023, 0.1623, 0.693], ["Pr", 0.4404, 0.3271, 0.5461], ["O", 0.1453, 0.6714, 0.1815], ["O", 0.8723, 0.256, 0.1213], ["Pr", 0.5008, 0.9482, 0.7164], ["O", 0.1113, 0.2315, 0.7293], ["O", 0.3523, 0.3322, 0.2008], ["Pr", 0.9902, 0.1248, 0.869], ["Mg", 0.9169, 0.8155, 0.9009], ["Mg", 0.2002, 0.8201, 0.8333], ["Pr", 0.2335, 0.0818, 0.6752], ["O", 0.0976, 0.4202, 0.164], ["Pr", 0.1851, 0.4107, 0.7763], ["O", 0.2296, 0.8565, 0.3265], ["O", 0.6821, 0.9908, 0.5678], ["Mg", 0.7555, 0.5985, 0.0343], ["O", 0.8978, 0.8535, 0.4742], ["O", 0.485, 0.1402, 0.345], ["O", 0.2266, 0.6195, 0.813], ["O", 0.0683, 0.774, 0.9511], ["O", 0.6403, 0.0396, 0.8357], ["Pr", 0.0096, 0.5712, 0.28], ["Pr", 0.4706, 0.7063, 0.0161], ["Pr", 0.1568, 0.8792, 0.12], ["O", 0.9988, 0.8935, 0.239], ["O", 0.0738, 0.6767, 0.444], ["O", 0.0922, 0.0739, 0.0378], ["O", 0.5397, 0.8951, 0.0137], ["O", 0.8449, 0.1117, 0.344], ["Mg", 0.7874, 0.9775, 0.4261], ["Pr", 0.7867, 0.2878, 0.3218], ["Mg", 0.0594, 0.8489, 0.3937], ["Pr", 0.5489, 0.0146, 0.1843], ["O", 0.3017, 0.818, 0.9745], ["O", 0.0105, 0.4469, 0.9212], ["O", 0.3633, 0.0586, 0.8418], ["Pr", 0.1447, 0.5995, 0.992], ["O", 0.8932, 0.7584, 0.7343], ["O", 0.3133, 0.6792, 0.5148], ["O", 0.2618, 0.2056, 0.4961], ["O", 0.4286, 0.928, 0.5023], ["O", 0.4996, 0.1469, 0.6194], ["Mg", 0.9535, 0.3966, 0.0784], ["Mg", 0.3872, 0.9635, 0.9797], ["Mg", 0.2825, 0.8407, 0.5472], ["Pr", 0.398, 0.6296, 0.6979], ["O", 0.9546, 0.3781, 0.3948], ["O", 0.6405, 0.9366, 0.3492], ["O", 0.6009, 0.582, 0.0992], ["O", 0.3411, 0.5617, 0.0949], ["O", 0.0646, 0.4808, 0.6089], ["O", 0.7204, 0.0489, 0.0951], ["Mg", 0.4983, 0.2896, 0.2727], ["Mg", 0.5983, 0.4482, 0.804], ["O", 0.7532, 0.3019, 0.5305], ["Mg", 0.4432, 0.1974, 0.8835], ["Pr", 0.7, 0.2268, 0.0029], ["Pr", 0.2551, 0.1863, 0.0833], ["Pr", 0.94, 0.3161, 0.6001], ["O", 0.7601, 0.7539, 0.9505], ["O", 0.5161, 0.6874, 0.3186], ["O", 0.8258, 0.4886, 0.6752], ["O", 0.1478, 0.9496, 0.5276]]}, "structure_after_r2scan": {"lattice_angstrom": [[11.137, -0.233, -0.064], [-0.233, 11.662, 0.345], [-0.064, 0.345, 11.856]], "sites_fractional": [["Mg", 0.5376, 0.0556, 0.4572], ["Mg", 0.6749, 0.4546, 0.5394], ["Mg", 0.8752, 0.4154, 0.8331], ["Pr", 0.1295, 0.3119, 0.3073], ["Pr", 0.469, 0.4034, 0.0148], ["O", 0.7358, 0.6086, 0.4734], ["O", 0.579, 0.3071, 0.8639], ["Mg", 0.1776, 0.5407, 0.5125], ["O", 0.2857, 0.4549, 0.617], ["O", 0.4822, 0.1421, 0.031], ["O", 0.5409, 0.5683, 0.8561], ["O", 0.8801, 0.0991, 0.6234], ["O", 0.2398, 0.4983, 0.3565], ["Mg", 0.7049, 0.9617, 0.9486], ["O", 0.5602, 0.4013, 0.3878], ["O", 0.622, 0.3072, 0.1677], ["O", 0.8514, 0.9424, 0.854], ["O", 0.1077, 0.9723, 0.7755], ["Pr", 0.6307, 0.572, 0.2941], ["O", 0.8176, 0.5355, 0.2141], ["Pr", 0.9541, 0.9169, 0.6565], ["O", 0.8011, 0.4354, 0.9799], ["Mg", 0.2638, 0.4943, 0.1888], ["O", 0.5833, 0.7714, 0.6616], ["Pr", 0.6621, 0.8105, 0.4736], ["O", 0.5319, 0.4644, 0.626], ["Pr", 0.9355, 0.0655, 0.1973], ["Pr", 0.9155, 0.6035, 0.5857], ["O", 0.1413, 0.1361, 0.2391], ["O", 0.3161, 0.2938, 0.9138], ["Pr", 0.267, 0.0466, 0.3689], ["O", 0.3189, 0.8215, 0.7151], ["O", 0.3403, 0.9879, 0.1516], ["Pr", 0.7138, 0.6752, 0.784], ["O", 0.8449, 0.2458, 0.8332], ["Pr", 0.3258, 0.7014, 0.3343], ["Pr", 0.7025, 0.1797, 0.695], ["Pr", 0.4037, 0.3372, 0.5308], ["O", 0.185, 0.672, 0.1821], ["O", 0.8959, 0.2659, 0.1453], ["Pr", 0.4948, 0.9473, 0.7074], ["O", 0.1029, 0.2149, 0.7208], ["O", 0.3363, 0.3348, 0.1863], ["Pr", 0.9894, 0.1005, 0.8648], ["Mg", 0.9177, 0.7955, 0.9039], ["Mg", 0.2259, 0.8692, 0.8467], ["Pr", 0.2378, 0.0881, 0.6624], ["O", 0.0931, 0.4561, 0.1475], ["Pr", 0.184, 0.3932, 0.783], ["O", 0.2194, 0.8566, 0.3463], ["O", 0.6501, 0.0217, 0.5784], ["Mg", 0.7533, 0.5659, 0.0568], ["O", 0.8659, 0.8731, 0.4822], ["O", 0.4579, 0.1444, 0.3395], ["O", 0.2682, 0.5742, 0.8267], ["O", 0.0776, 0.7859, 0.9571], ["O", 0.6116, 0.0585, 0.8364], ["Pr", 0.0092, 0.5897, 0.276], ["Pr", 0.4852, 0.7006, 0.9961], ["Pr", 0.1591, 0.8699, 0.1263], ["O", 0.991, 0.8753, 0.244], ["O", 0.0516, 0.6688, 0.449], ["O", 0.0814, 0.06, 0.0353], ["O", 0.5628, 0.888, 0.0307], ["O", 0.8978, 0.1587, 0.3737], ["Mg", 0.8012, 0.0438, 0.4698], ["Pr", 0.7938, 0.322, 0.3072], ["Mg", 0.0389, 0.8446, 0.4046], ["Pr", 0.5632, 0.0187, 0.1836], ["O", 0.3173, 0.814, 0.9817], ["O", 0.0352, 0.447, 0.9057], ["O", 0.3478, 0.0287, 0.843], ["Pr", 0.16, 0.6085, 0.9792], ["O", 0.912, 0.7289, 0.7354], ["O", 0.2959, 0.6815, 0.5214], ["O", 0.2094, 0.2187, 0.4787], ["O", 0.3944, 0.9698, 0.5242], ["O", 0.4464, 0.1854, 0.6628], ["Mg", 0.9598, 0.3978, 0.0545], ["Mg", 0.412, 0.9645, 0.9895], ["Mg", 0.2662, 0.8404, 0.5552], ["Pr", 0.3972, 0.6226, 0.6862], ["O", 0.9748, 0.4091, 0.3816], ["O", 0.6625, 0.9909, 0.3596], ["O", 0.5862, 0.565, 0.1066], ["O", 0.3482, 0.5549, 0.0588], ["O", 0.0384, 0.4574, 0.6231], ["O", 0.754, 0.0522, 0.082], ["Mg", 0.4882, 0.2962, 0.2707], ["Mg", 0.6024, 0.441, 0.7722], ["O", 0.768, 0.3164, 0.5332], ["Mg", 0.4578, 0.1759, 0.8545], ["Pr", 0.7151, 0.2394, 0.0066], ["Pr", 0.269, 0.1677, 0.0734], ["Pr", 0.978, 0.2726, 0.5569], ["O", 0.7719, 0.7106, 0.9619], ["O", 0.5358, 0.7377, 0.3303], ["O", 0.7677, 0.4963, 0.72], ["O", 0.1278, 0.9446, 0.5331]]}, "run_times": ["r²SCAN and HSE06 on the channel's crystal in our DFT code (4 atoms): 11 s on 16 vCPUs (Intel Xeon).", "melt, quench and vibrations of the glass with PET-MAD, 6 runs (99 atoms): 1,389 to 1,573 s each on 4 vCPUs (AMD EPYC).", "r²SCAN relaxation of the glass in our DFT code, 6 runs (99 atoms): 199 to 1,887 s each on 16 vCPUs (Intel Xeon).", "levels of the glass in our DFT code, once with HSE06 and twice with dielectric-dependent PBE0, 6 runs (99 atoms): 348 to 487 s each on 16 vCPUs (Intel Xeon).", "melt and quench of the insulator on the channel with PET-MAD, 10 runs (285 atoms): 791 to 1,974 s each on 16 vCPUs (AMD EPYC, Intel Xeon).", "r²SCAN relaxation of the stack in our DFT code, 10 runs (375 atoms): 391 to 1,023 s each on 16 vCPUs (AMD EPYC, Intel Xeon)."]}